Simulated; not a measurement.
{"material": "amorphous Si₅₉C₄₁ at 2.449 g/cm³", "family": "covalent amorphous films", "design": {"base": "Si", "second": "C", "second_percent": 41, "third": null, "third_percent": 0, "fourth": null, "fourth_percent": 0, "packing": 97}, "nominal_atomic_percent": {"C": 41.0, "Si": 59.0}, "method": "One cell of this glass, which learned potentials quenched from the melt and DFT then relaxed. One cell's values scatter about the glass's. Springs hindered gas molecules from forming while it was hot, and where there is Si they also hinder any O from bonding to C or H. The density is an input. So fast a quench leaves far more dangling bonds than a real film has, and the composition may really crystallise or unmix. VASP then calculated the cells in r²SCAN+rVV10 at one k-point, without spin. A cell counts as relaxed if no force is over 0.15 eV/Å. A learned potential proposes how the ions follow a strain or a field, and directions in which it slides are pinned. That can leave one cell's modulus a fifth too high. The moduli are Voigt's averages, an upper bound. Neighbours are counted within 0.4 Å of the sum of their covalent radii but not across four-membered rings, and their means are over the atoms other than hydrogen. The mean bond length averages each kind of bond's median, and leaves out bonds to hydrogen. The formation energy is from the elements' crystals and molecules, whose runs had their own cutoff and k-meshes, with no correction. The electrons' responses are plain r²SCAN's. The spectrum is of independent electrons on a finer mesh, with the empty bands raised by HSE06's shift. The index is at 633 nm, from ε∞ in a finite field, with that spectrum's dispersion. A defect's absorption can pull a cell's index below √ε∞.", "check_against_measurements": {"summary": "Against measurements on deposited films, at their measured densities, this method's mean error, and its root-mean-square error in a change, were: Young's modulus 15% high and 31% (9 cases, and 4 with no value); index 31% high and 76% (10 cases, and 7 with no value); dielectric constant κ 4% low and 23% (13 cases, and 1 with no value). Over amorphous materials of all sorts, they were 1% high and 2% for 50 bond lengths, and 1% high and 13% for 53 coordination numbers. The index did no better than predicting no change. No formation energy or thermal conductivity was compared.", "properties": {"Young's modulus": {"bar": "missed, with an error in a change of 31%, against a bar of 22% and 143% for predicting no change", "least_change_taken_as_resolved": "37%"}, "dielectric constant κ": {"bar": "missed, with an error in a change of 23%, against a bar of 15% and 40% for predicting no change", "least_change_taken_as_resolved": "27%"}, "mean bond length": {"bar": "missed, with an error in a change of 2.7% among films, against a bar of 2% and 22% for predicting no change", "least_change_taken_as_resolved": "4%"}, "mean coordination number": {"bar": "missed, with an error in a change of 13% (15% among films), against a bar of 10% and 69% for predicting no change", "least_change_taken_as_resolved": "17%"}}, "failed": {"refractive index": "an error in a change of 76%, against a bar of 3.5% and 18% for predicting no change"}}, "doubts": ["Its gap in r²SCAN is under 0.25 eV on the spectrum's finer mesh, and defect levels often inflate such a cell's ε∞, which here is 10.7."], "atoms_in_the_cell": {"C": 41, "Si": 59}, "density_g_per_cm3": 2.449, "youngs_modulus_gpa": 183.673, "mean_coordination": 3.86, "mean_bond_length_angstrom": 2.025, "formation_energy_ev_per_atom": 0.274, "pressure_gpa": -11.11, "static_dielectric_constant": 15.76, "refractive_index": 3.201, "bulk_modulus_gpa": 79.759, "shear_modulus_gpa": 82.276, "electronic_dielectric_constant": 10.664, "hse06_gap_between_levels_at_gamma_ev": 0.51, "failures": [], "structure_from_the_learned_potential": {"cubic_cell_side_angstrom": 11.338, "positions_angstrom": {"C": [[1.531, 9.628, 4.771], [8.071, 0.318, 4.268], [11.053, 11.306, 2.947], [10.892, 2.012, 8.732], [2.481, 3.231, 7.929], [10.129, 10.153, 8.168], [1.842, 4.049, 10.742], [1.888, 4.186, 4.606], [1.856, 6.874, 0.269], [10.423, 4.925, 10.652], [6.436, 6.903, 4.345], [10.819, 10.976, 11.129], [3.768, 9.095, 7.173], [3.255, 6.915, 5.568], [1.545, 9.271, 10.141], [7.098, 9.338, 6.407], [2.108, 10.803, 1.671], [0.18, 6.699, 4.688], [0.047, 5.039, 1.905], [3.031, 6.448, 8.801], [4.588, 9.408, 4.205], [5.666, 0.741, 5.545], [9.105, 6.824, 2.853], [0.455, 8.194, 2.047], [1.742, 2.557, 2.26], [10.341, 7.853, 10.186], [1.751, 11.303, 7.649], [8.154, 1.024, 7.297], [0.453, 5.156, 8.051], [9.855, 9.255, 5.045], [0.864, 8.174, 7.292], [10.303, 3.298, 3.94], [7.297, 9.179, 3.015], [8.308, 4.069, 1.543], [10.767, 2.232, 0.578], [2.109, 1.113, 10.493], [10.863, 0.796, 5.828], [9.443, 7.028, 7.255], [8.075, 0.671, 1.188], [2.645, 0.91, 4.421], [5.244, 0.366, 2.593]], "Si": [[1.508, 0.828, 2.809], [7.113, 2.56, 1.023], [2.066, 4.731, 9.051], [10.078, 3.948, 0.858], [2.24, 7.305, 2.103], [10.25, 1.326, 10.35], [5.621, 2.281, 10.137], [10.428, 4.127, 8.895], [2.029, 6.056, 4.406], [1.492, 2.541, 0.309], [6.33, 7.499, 2.44], [9.932, 11.225, 4.474], [9.206, 6.365, 10.533], [8.097, 2.784, 6.475], [8.434, 5.655, 8.3], [2.979, 2.751, 3.741], [6.923, 0.863, 8.753], [10.514, 2.734, 5.668], [5.428, 2.259, 2.757], [5.539, 8.353, 7.328], [10.018, 0.654, 7.545], [10.152, 0.593, 1.366], [11.061, 6.988, 8.228], [1.498, 1.639, 8.704], [1.192, 3.896, 6.527], [10.953, 6.643, 2.831], [3.255, 8.851, 5.306], [0.922, 9.79, 2.852], [0.56, 3.769, 3.17], [5.236, 6.469, 5.799], [4.458, 3.105, 8.086], [8.602, 3.729, 3.433], [0.261, 8.446, 5.447], [2.806, 7.707, 10.235], [9.003, 8.891, 6.787], [8.113, 5.924, 4.291], [4.254, 8.653, 2.369], [7.16, 11.075, 2.658], [7.076, 1.983, 4.503], [5.034, 0.981, 7.268], [8.136, 0.094, 10.636], [0.873, 5.295, 0.225], [6.361, 4.597, 7.209], [0.488, 8.146, 0.014], [9.787, 9.78, 10.027], [1.369, 10.85, 11.196], [9.992, 6.052, 5.712], [0.744, 9.758, 8.322], [8.895, 8.495, 3.596], [3.931, 0.476, 10.408], [4.929, 6.96, 9.421], [4.035, 10.774, 1.335], [4.468, 0.005, 4.279], [3.524, 10.761, 8.055], [8.08, 6.087, 1.364], [2.672, 7.491, 7.323], [7.257, 11.222, 5.978], [1.398, 0.1, 5.723], [6.366, 8.776, 4.676]]}}, "structure_relaxed_by_dft": {"cubic_cell_side_angstrom": 11.338, "positions_angstrom": {"C": [[1.544, 9.635, 4.76], [8.068, 0.306, 4.266], [11.05, 11.303, 2.947], [10.887, 1.998, 8.732], [2.486, 3.218, 7.909], [10.121, 10.132, 8.162], [1.833, 4.051, 10.723], [1.892, 4.172, 4.598], [1.867, 6.877, 0.275], [10.427, 4.928, 10.646], [6.421, 6.907, 4.342], [10.823, 10.962, 11.13], [3.763, 9.091, 7.179], [3.259, 6.915, 5.566], [1.532, 9.26, 10.142], [7.094, 9.342, 6.415], [2.116, 10.81, 1.665], [0.19, 6.71, 4.686], [0.041, 5.052, 1.897], [3.019, 6.429, 8.813], [4.605, 9.429, 4.211], [5.677, 0.794, 5.529], [9.088, 6.812, 2.891], [0.432, 8.197, 2.046], [1.732, 2.567, 2.236], [10.342, 7.844, 10.186], [1.734, 11.296, 7.652], [8.167, 1.031, 7.284], [0.434, 5.142, 8.021], [9.856, 9.251, 5.052], [0.865, 8.175, 7.284], [10.305, 3.391, 4.004], [7.311, 9.18, 2.976], [8.302, 4.077, 1.57], [10.777, 2.228, 0.572], [2.113, 1.113, 10.485], [10.867, 0.791, 5.826], [9.44, 7.003, 7.274], [8.091, 0.666, 1.185], [2.66, 0.925, 4.407], [5.259, 0.373, 2.567]], "Si": [[1.509, 0.83, 2.8], [7.102, 2.572, 1.005], [2.067, 4.726, 9.033], [10.085, 3.951, 0.863], [2.216, 7.288, 2.111], [10.242, 1.302, 10.345], [5.655, 2.281, 10.125], [10.442, 4.083, 8.901], [2.026, 6.06, 4.414], [1.458, 2.526, 0.287], [6.335, 7.509, 2.433], [9.93, 11.215, 4.477], [9.202, 6.365, 10.548], [8.144, 2.804, 6.481], [8.392, 5.62, 8.321], [2.966, 2.761, 3.726], [6.919, 0.866, 8.743], [10.546, 2.715, 5.694], [5.441, 2.273, 2.717], [5.529, 8.337, 7.384], [10.016, 0.635, 7.544], [10.163, 0.585, 1.366], [11.068, 6.99, 8.233], [1.496, 1.623, 8.694], [1.212, 3.89, 6.528], [10.942, 6.645, 2.836], [3.27, 8.858, 5.317], [0.925, 9.793, 2.852], [0.566, 3.777, 3.151], [5.211, 6.489, 5.798], [4.46, 3.087, 8.105], [8.609, 3.797, 3.462], [0.275, 8.46, 5.45], [2.83, 7.719, 10.24], [9.002, 8.904, 6.807], [8.085, 5.939, 4.322], [4.252, 8.664, 2.386], [7.166, 11.076, 2.643], [7.057, 1.95, 4.524], [5.039, 0.972, 7.269], [8.135, 0.073, 10.626], [0.862, 5.307, 0.206], [6.339, 4.608, 7.194], [0.488, 8.139, 0.022], [9.779, 9.754, 10.03], [1.368, 10.851, 11.196], [10.002, 6.102, 5.7], [0.732, 9.748, 8.328], [8.893, 8.51, 3.593], [3.94, 0.464, 10.392], [4.929, 6.905, 9.488], [4.039, 10.774, 1.321], [4.478, 0.028, 4.247], [3.52, 10.762, 8.035], [8.059, 6.104, 1.374], [2.668, 7.484, 7.339], [7.263, 11.22, 5.98], [1.405, 0.096, 5.719], [6.378, 8.784, 4.694]]}}, "run_times": ["melt and quenches on learned NEPs in LAMMPS, and an anneal on PET-MAD-S 1.6, 6 runs (100 atoms): 4,509 to 6,367 s each on 4 vCPUs (AMD EPYC).", "r²SCAN+rVV10 relaxation in VASP, 6 runs (100 atoms): 355 to 939 s each on 16 vCPUs (AMD EPYC).", "r²SCAN response to a field in VASP, 3 runs (100 atoms): 661 to 1,560 s each on 16 vCPUs (AMD EPYC, Intel Xeon).", "r²SCAN+rVV10 force constants in VASP, 3 runs (100 atoms): 369 to 633 s each on 16 vCPUs (AMD EPYC, Intel Xeon).", "r²SCAN+rVV10 elastic constants in VASP, 6 runs (100 atoms): 544 to 1,054 s each on 16 vCPUs (AMD EPYC, Intel Xeon).", "HSE06 levels in VASP, 4 runs (100 atoms): 95 to 173 s each on 16 vCPUs (AMD EPYC, Intel Xeon).", "r²SCAN optical spectrum in VASP, 4 runs (100 atoms): 308 to 434 s each on 16 vCPUs (AMD EPYC, Intel Xeon).", "r²SCAN response to a field in VASP, with no result: 74 s on 16 vCPUs (AMD EPYC)."]}